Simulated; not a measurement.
{"formula": "Mn2P", "space_group": "P-62m", "property": "magnetic moments under pressure", "method": {"name": "r²SCAN, from cells of slightly less and more volume with the shape and atoms relaxed, at 0 K", "program": "dft", "known_error": "In our tests of r²SCAN on three strongly magnetic metals, the net moment's fall with pressure was within 12% of the measured one in two of them, but three times too small in YFe₂, and in 29 crystals whose d ln m/d ln V was 1 or more, another meta-GGA found no magnetic order in half, and typically differed by a factor of two in the rest."}, "notes": ["r²SCAN can give V, Cr or Mn moments that are too large, or that the real metal lacks, and may then make it far too soft. In one test, on ten metals in which a third or more of the atoms were of those elements and had at least 1 μB, three bulk moduli were 24 to 43% below the measured ones, and the rest within 18%.", "The remaining notes are on the crystal's structure and ground state.", "A real form can lie above another if it is made at high pressure or temperature. DFT can also misrank two forms, as r²SCAN puts rutile above anatase, and hcp Co above bcc.", "r²SCAN can give a metal moments that are too large, or that the real one lacks, and can choose the wrong order.", "r²SCAN's large moments on Mn made several metals' volumes over 5% too large in our tests."], "caution": "The crystal's structure or ground state is in some doubt; see the notes after the results.", "structure": {"cell": {"a": 6.162, "c": 3.405}, "sites": [["Mn", "3f", 0.4068, 0, 0], ["Mn", "3g", 0.7437, 0, 0.5], ["P", "1a", 0, 0, 0], ["P", "2d", "1/3", "2/3", 0.5]], "relaxed_in": "r²SCAN", "starting_structure": "a measured one from the Crystallography Open Database"}, "values": {"log_moment_slope_with_log_volume": 1.31, "hydrostatic_bulk_modulus_GPa": 105}, "ground_state": {"method": "r²SCAN", "program": "dft", "energy_above_hull_meV_per_atom": 13, "magnetic_order": "ferrimagnetic", "kind_of_order_is_decided_in_this_method": false}, "notes_on_the_results": {"notes": ["With 2% less and more volume (steps of 0.02 in ln V), and the shape and atoms relaxed, in the same magnetic order, the pressure changes by +2.14 and −2.07 GPa, which is a bulk modulus of 105 GPa. Each 1% of volume changes a by 0.28% and c by 0.44%.", "The integral of the spin density's size, which is 2.10 μB per atom, changes by −2.76% when squeezed and by +2.49% when stretched, so d ln m/d ln V is 1.31. The net moment changes by −0.073 and +0.046 μB per formula unit.", "The remaining notes are on the crystal's structure and ground state.", "The crystal lies 13 meV per atom above another structure of this formula, one built by analogy with a form of V₂P, in space group Pnma.", "The magnetic order is undecided, since the lowest states are too close to rank with confidence.", "A non-collinear magnetic order, of which none was calculated, is likely to be lower.", "In its magnetic order, a distortion shifts atoms by up to 0.10 Å, which is averaged out in the structure that is given."]}, "run_times": {"this_property": ["r²SCAN relaxation in a fixed cell, 8 runs (9 atoms, 792 k-points, spin-polarised): from 1.9 min (3 steps) to 2.5 min (4 steps) on 16 vCPUs (AMD EPYC), summing to 17 min."]}}